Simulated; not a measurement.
{"formula": "FeTh2Se5", "space_group": "C2/c", "property": "band gap and magnetic moments under pressure", "method": {"name": "r²SCAN, from cells of slightly less and more volume with the shape and atoms relaxed, at 0 K", "program": "dft", "known_error": "In our tests of r²SCAN on nine mostly stiff crystals without moments, the gap's dE/d ln V was on average 1.0 eV from the measured one and its dE/dP 7 meV per GPa, though a soft crystal's error per GPa can be many times that, and those tests say nothing of a magnet's slopes."}, "notes": ["The slopes leave out spin–orbit coupling, which can change them.", "The remaining notes are on the crystal's structure and ground state.", "r²SCAN can choose the wrong magnetic order, or give one to a crystal that really has none."], "caution": "Some of these results are doubtful; see the notes after them.", "values": {"gap_slope_with_pressure_meV_per_GPa": -4.1, "gap_slope_with_log_volume_eV": 0.3, "least_direct_gap_slope_with_log_volume_eV": 0.3, "log_moment_slope_with_log_volume": 0.12, "hydrostatic_bulk_modulus_GPa": 74.0}, "structure": {"cell": {"a": 15.696, "b": 6.742, "c": 7.523, "beta": 97.34}, "sites": [["Fe", "4c", 0.25, 0.25, 0], ["Th", "8f", 0.1067, 0.219, 0.5821], ["Se", "4e", 0, 0.0785, 0.25], ["Se", "8f", 0.0908, 0.3773, 0.9327], ["Se", "8f", 0.2206, 0.0771, 0.312]], "relaxed_in": "r²SCAN", "starting_structure": "a calculated one from the Materials Project"}, "ground_state": {"method": "r²SCAN", "program": "dft", "energy_above_hull_meV_per_atom": 28, "band_gap_eV": 0.9, "band_gap_with_spin_orbit_eV": 0.86, "magnetic_order": "antiferromagnetic"}, "notes_on_the_results": {"notes": ["With 2% less and more volume (steps of 0.02 in ln V), and the shape and atoms relaxed, in the same magnetic order, the pressure changes by +1.53 and −1.43 GPa, which is a bulk modulus of 74.0 GPa. Each 1% of volume changes a by 0.30%, b by 0.54% and c by 0.16%, and the angles too.", "The r²SCAN gap changes by −6 meV when squeezed and by +6 meV when stretched, so dE/d ln V is 0.30 eV and dE/dP is −4.1 meV per GPa.", "The least direct gap changes by −6 meV when squeezed and by +6 meV when stretched, so its dE/d ln V is 0.30 eV and its dE/dP is −4.1 meV per GPa.", "The integral of the spin density's size, which is 0.48 μB per atom, changes by −0.24% when squeezed and by +0.23% when stretched, so d ln m/d ln V is 0.12.", "A slope of under 1 eV in the volume is within the method's error, so even its sign is unsure.", "The remaining notes are on the crystal's structure and ground state.", "Without a U, the gap in r²SCAN of a compound with moments on an open d shell can be several times too narrow."]}, "run_times": {"this_property": ["r²SCAN relaxation in a fixed cell, 9 runs (16 atoms, 100 k-points, spin-polarised): from 78 s (3 steps) to 2.3 min (5 steps) on 16 vCPUs, summing to 16 min.", "r²SCAN single point with band energies, 3 runs (16 atoms, 100 k-points, bands at 75 k-points, spin-polarised): 53 to 77 s each on 16 vCPUs (AMD EPYC), summing to 3.1 min.", "Together these used 5.0 vCPU-hours."]}}